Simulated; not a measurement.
{"material": "amorphous SiO₂/largely crystalline HfO₂ with an oxide layer of 50% Be and 50% Nb, at 10.9×10¹⁴ cations/cm²", "family": "thinner and thicker dipole layers between amorphous silica and largely crystalline hafnia", "design": {"dopant": "Nb", "codopant": "Be", "share": 50, "cations": 12}, "added_cations_1e14_per_cm2": {"Be": 5.44, "Nb": 5.44}, "method": "Learned potentials made this structure. NEP89 quenched the two films, and PET-MAD relaxed them, and then, with every mass set to 25 u, melted the middle of the stack at 5000 K, held it at 3200 K for 4.5 ps, cooled it to 1400 K in 9 ps and then to 100 K, and relaxed it. r²SCAN at 500 eV (PAW, Γ point, dipole correction) then relaxed it for up to 12 steps, towards 0.12 eV/Å. Atoms tagged 0 stayed where the potentials put them, and those tagged 2 moved as one body. The undoped stacks' and crystalline oxides' values were calculated beforehand in the DFT code, with the same PAW files. A threshold shift is the vacuum step of a blank, which is the same stack with a layer of HfO₂, less this stack's. The blank's layer has as many cations as this one. What HSE06 adds to the blank is taken from a blank with eight. No cell was tested for whether bonds still join the silica to the hafnia.", "check_against_measurements": "At this dose the method failed its check. With La, Al and Y, mean shifts from the blank were 0.37 V off, where predicting no shift gives 0.29, though the three came out in the measured order. From the stack with no layer, which wasn't the check's zero, they were 0.20 V off. The measured values were interpolated or scaled from other doses, and the other elements and quantities are unchecked at this one. No measured shift was compared for Be. No measured shift was compared for Nb.", "limits": "There is no silicon channel, gate metal or fixed charge, and the layer was put at the interface by hand. The potentials have no explicit long-range electrostatics. PET-MAD's energies favour large dipoles more than r²SCAN's do, so it probably exaggerates differences between layers. The slab's free faces can set its gap. The melt's height is fixed by an assumed volume for each oxide, which the added thickness mostly repeats.", "note": "This is one small glass. Its step scatters from glass to glass by 0.6 to 1.2 V, depending on the layer, so only the mean of many is a prediction. A state's shares are as the DFT code divides it among the atoms, and another division would give other shares.", "zero_of_the_shifts": "The blank only adds HfO₂ to HfO₂, which should shift nothing, yet its vacuum step lies 0.41 ± 0.05 V from that of the stack with no layer, for an unknown cause. So the zero of these shifts is unsure by about that much, and those from the blank were mostly more negative than the measured ones. This layer's mean shift is negative from the blank and positive from the stack with no layer, so the calculation doesn't show which way it moves a threshold.", "threshold_shift_of_all_cells_V": {"mean": -0.128, "standard_error": 0.07, "cells": 126, "mean_from_the_stack_with_no_layer": 0.292}, "r2SCAN": {"vacuum_step_hafnia_less_silica_eV": -1.202, "slab_gap_eV": 2.935, "highest_filled_state_shares": {"Si": 0.0, "O": 0.95, "Hf": 0.03, "Be": 0.0, "Nb": 0.02}, "lowest_empty_state_shares": {"Si": 0.0, "O": 0.32, "Hf": 0.05, "Be": 0.0, "Nb": 0.63}, "threshold_shift_V": -0.551, "largest_force_left_eV_per_angstrom": 0.068, "dopants": {"Be": {"effective_coordination_number": 3.13, "oxygen_bond_angstrom": 1.561, "share_of_its_oxygens_on_Si": 0.53, "share_of_its_oxygens_on_Hf": 0.37}, "Nb": {"effective_coordination_number": 4.67, "oxygen_bond_angstrom": 1.934, "share_of_its_oxygens_on_Si": 0.19, "share_of_its_oxygens_on_Hf": 0.65}}, "Si_O_Si_bridges": 41, "oxygens_on_one_Si": 14, "O_O_bonds": 0}, "structure_from_the_learned_potentials": {"cell_angstrom": [10.5, 10.5, 30.0], "elements": "Si O O O O O O O O O Si O Si O O Si Si Si O O O O Si O O O O O Si O O Si O O O Si Si O O O O O O O O Si O Si O O Si Si Si O Si Si Si Si O O Si O O Si O O O Si O O Si O O O Hf Hf Hf O O Hf Hf O O O O Hf O O O Hf O O Hf O O O Hf O O Hf Hf Hf O Hf O O O O Hf O Hf O O O Hf Hf O O O O Hf O Hf O Hf O O O O Hf O O O O O O O Hf O O O O Hf Hf Be Nb Nb O O O O O Nb O Be O O O O O Be Be O Nb O O O Be O O Nb Nb O O O O Be", "tags": "101111111000101100001001001001001111110001001000101111111000110011000111211211111111222211121212121221211221222221112122212122121222112111211222111111111111111111111111111111111", "positions_angstrom": [[0.724, 3.953, 12.487], [1.604, 3.578, 8.699], [8.896, 1.541, 9.895], [0.414, 3.336, 10.999], [10.007, 7.063, 11.622], [8.135, 9.578, 9.74], [4.702, 4.399, 17.178], [5.318, 4.303, 10.386], [5.648, 9.493, 10.595], [5.848, 6.997, 9.062], [1.526, 3.075, 7.166], [8.261, 9.441, 5.434], [8.526, 1.624, 11.507], [1.726, 1.472, 7.1], [7.594, 8.222, 11.881], [0.487, 8.294, 11.751], [8.939, 3.014, 6.081], [4.393, 4.19, 7.108], [9.164, 0.213, 7.558], [5.529, 4.785, 6.049], [7.446, 0.436, 11.851], [5.599, 0.946, 6.263], [9.341, 0.075, 5.94], [4.207, 9.013, 12.98], [7.541, 5.536, 7.619], [2.897, 3.779, 6.502], [4.816, 1.086, 14.44], [0.413, 10.182, 5.678], [8.28, 0.438, 8.878], [2.069, 7.809, 11.945], [4.138, 5.215, 8.34], [7.196, 8.347, 6.067], [1.805, 5.167, 12.29], [3.494, 3.299, 14.931], [1.405, 1.127, 9.712], [4.558, 2.964, 10.999], [1.609, 10.028, 9.51], [7.796, 5.638, 12.209], [1.435, 9.415, 7.918], [3.192, 10.084, 6.03], [8.231, 4.339, 5.377], [1.362, 2.639, 13.282], [5.116, 2.912, 7.803], [6.744, 0.899, 8.593], [8.35, 6.704, 9.808], [7.1, 5.345, 6.059], [7.702, 2.66, 7.104], [7.386, 6.855, 8.563], [3.096, 9.805, 10.328], [7.171, 6.848, 5.379], [1.578, 2.725, 10.062], [4.847, 5.737, 9.674], [4.772, 2.705, 14.179], [8.004, 3.009, 11.998], [4.61, 10.442, 9.842], [8.389, 6.856, 11.432], [7.195, 9.548, 11.074], [1.708, 10.411, 6.662], [7.702, 8.119, 7.596], [9.097, 1.572, 5.289], [5.296, 7.765, 16.615], [3.937, 6.378, 13.259], [4.488, 10.1, 8.259], [6.295, 1.896, 7.401], [0.554, 9.234, 10.429], [4.801, 1.482, 10.296], [5.653, 8.899, 6.084], [4.717, 10.113, 6.65], [10.487, 3.394, 6.592], [2.959, 3.089, 10.791], [2.912, 6.316, 12.062], [3.704, 6.356, 10.636], [4.785, 6.042, 24.711], [3.788, 6.249, 20.312], [3.581, 10.086, 14.657], [6.224, 9.545, 23.184], [10.402, 3.016, 18.858], [10.216, 0.388, 15.114], [5.824, 9.166, 17.194], [7.454, 0.862, 20.528], [2.59, 7.824, 20.654], [6.416, 0.756, 18.829], [6.469, 2.575, 21.095], [6.735, 5.966, 21.096], [2.344, 6.044, 24.66], [0.974, 2.544, 23.179], [10.036, 9.544, 24.711], [5.109, 0.795, 22.893], [1.897, 2.427, 17.506], [2.092, 8.032, 16.927], [8.688, 9.816, 19.87], [10.358, 7.794, 22.896], [4.621, 10.254, 18.364], [5.11, 7.793, 22.898], [0.139, 9.1, 13.124], [10.36, 4.295, 22.895], [7.497, 7.876, 20.546], [2.344, 2.544, 24.652], [3.546, 9.477, 19.962], [8.89, 4.293, 24.288], [6.227, 2.544, 23.189], [7.66, 4.169, 20.5], [10.036, 6.044, 24.711], [5.201, 5.831, 18.787], [0.577, 9.479, 17.252], [5.11, 4.293, 22.897], [2.385, 0.792, 22.697], [7.27, 2.776, 17.042], [0.975, 6.045, 23.185], [2.344, 9.548, 24.658], [3.638, 4.292, 24.285], [7.595, 2.547, 24.667], [7.638, 4.29, 22.704], [6.85, 4.695, 18.746], [2.532, 4.509, 20.623], [10.488, 6.074, 18.912], [7.637, 0.799, 22.704], [1.404, 2.609, 20.903], [7.636, 7.794, 22.703], [4.785, 9.543, 24.708], [3.638, 0.792, 24.282], [3.198, 9.938, 16.906], [6.224, 6.043, 23.187], [6.162, 7.526, 19.182], [3.639, 7.792, 24.286], [7.594, 9.547, 24.658], [6.469, 9.573, 21.12], [2.388, 4.296, 22.698], [3.563, 1.4, 19.279], [8.889, 7.793, 24.287], [10.038, 2.542, 24.708], [10.358, 0.793, 22.893], [9.545, 4.646, 20.067], [0.971, 6.365, 16.925], [4.785, 2.541, 24.711], [4.102, 3.892, 19.498], [2.001, 1.17, 15.169], [2.124, 0.701, 20.465], [7.595, 6.045, 24.66], [1.104, 9.44, 21.03], [1.297, 6.119, 21.059], [2.387, 7.794, 22.702], [0.974, 9.544, 23.183], [8.89, 0.793, 24.287], [8.48, 4.336, 12.552], [10.286, 5.263, 15.646], [0.658, 0.688, 13.549], [10.446, 6.812, 14.622], [4.889, 1.626, 17.17], [9.821, 4.602, 17.597], [1.445, 4.517, 19.002], [4.724, 8.185, 15.155], [6.761, 4.38, 16.325], [0.983, 3.948, 15.383], [2.045, 2.929, 14.739], [0.704, 0.636, 19.045], [9.892, 1.117, 12.282], [1.915, 8.59, 15.016], [6.015, 3.608, 14.8], [6.174, 6.407, 16.711], [0.58, 8.153, 14.351], [6.411, 1.703, 17.617], [2.329, 10.46, 12.911], [3.7, 2.913, 17.841], [8.321, 4.983, 15.538], [9.464, 7.805, 17.971], [9.499, 7.424, 20.281], [3.03, 9.289, 12.038], [3.944, 7.279, 17.526], [9.902, 4.417, 13.25], [10.193, 9.033, 19.102], [0.817, 0.826, 16.767], [4.849, 2.911, 12.568], [8.791, 2.276, 19.92], [9.906, 1.864, 17.222], [1.421, 7.775, 19.0], [4.482, 7.688, 13.706]]}, "structure_after_r2SCAN": {"cell_angstrom": [10.5, 10.5, 30.0], "elements": "Si O O O O O O O O O Si O Si O O Si Si Si O O O O Si O O O O O Si O O Si O O O Si Si O O O O O O O O Si O Si O O Si Si Si O Si Si Si Si O O Si O O Si O O O Si O O Si O O O Hf Hf Hf O O Hf Hf O O O O Hf O O O Hf O O Hf O O O Hf O O Hf Hf Hf O Hf O O O O Hf O Hf O O O Hf Hf O O O O Hf O Hf O Hf O O O O Hf O O O O O O O Hf O O O O Hf Hf Be Nb Nb O O O O O Nb O Be O O O O O Be Be O Nb O O O Be O O Nb Nb O O O O Be", "tags": "101111111000101100001001001001001111110001001000101111111000110011000111211211111111222211121212121221211221222221112122212122121222112111211222111111111111111111111111111111111", "positions_angstrom": [[0.868, 3.959, 12.503], [1.604, 3.578, 8.699], [8.928, 1.52, 9.903], [0.522, 3.34, 11.027], [10.069, 7.11, 11.611], [8.167, 9.57, 9.732], [5.099, 4.503, 17.09], [5.41, 4.304, 10.329], [5.713, 9.509, 10.588], [5.848, 6.997, 9.062], [1.526, 3.075, 7.166], [8.261, 9.441, 5.434], [8.648, 1.59, 11.534], [1.726, 1.472, 7.1], [7.623, 8.187, 11.872], [0.577, 8.311, 11.777], [8.939, 3.014, 6.081], [4.393, 4.19, 7.108], [9.164, 0.213, 7.558], [5.529, 4.785, 6.049], [7.574, 0.394, 11.888], [5.599, 0.946, 6.263], [9.341, 0.075, 5.94], [4.362, 9.034, 12.921], [7.541, 5.536, 7.619], [2.897, 3.779, 6.502], [5.097, 1.136, 14.358], [0.413, 10.182, 5.678], [8.28, 0.438, 8.878], [2.162, 7.818, 11.963], [4.138, 5.215, 8.34], [7.196, 8.347, 6.067], [1.936, 5.174, 12.314], [3.783, 3.328, 14.944], [1.488, 1.131, 9.717], [4.651, 2.978, 10.964], [1.667, 10.029, 9.509], [7.939, 5.609, 12.229], [1.435, 9.415, 7.918], [3.192, 10.084, 6.03], [8.231, 4.339, 5.377], [1.556, 2.662, 13.284], [5.116, 2.912, 7.803], [6.744, 0.899, 8.593], [8.361, 6.69, 9.804], [7.1, 5.345, 6.059], [7.702, 2.66, 7.104], [7.386, 6.855, 8.563], [3.159, 9.796, 10.323], [7.171, 6.848, 5.379], [1.657, 2.731, 10.06], [4.88, 5.729, 9.658], [5.042, 2.756, 14.132], [8.15, 2.971, 12.063], [4.664, 10.442, 9.837], [8.459, 6.844, 11.428], [7.256, 9.534, 11.084], [1.708, 10.411, 6.662], [7.702, 8.119, 7.596], [9.097, 1.572, 5.289], [5.661, 7.868, 16.527], [4.062, 6.423, 13.275], [4.488, 10.1, 8.259], [6.295, 1.896, 7.401], [0.63, 9.251, 10.457], [4.866, 1.478, 10.299], [5.653, 8.899, 6.084], [4.717, 10.113, 6.65], [10.487, 3.394, 6.592], [3.055, 3.115, 10.745], [3.02, 6.336, 12.092], [3.771, 6.344, 10.651], [5.279, 6.182, 24.687], [4.231, 6.371, 20.266], [3.839, 10.158, 14.602], [6.718, 9.686, 23.16], [10.802, 3.162, 18.829], [10.488, 0.454, 15.149], [6.203, 9.27, 17.09], [7.858, 1.002, 20.473], [3.038, 7.949, 20.616], [6.809, 0.878, 18.78], [6.895, 2.71, 21.068], [7.214, 6.116, 21.084], [2.837, 6.184, 24.636], [1.467, 2.685, 23.155], [10.53, 9.684, 24.686], [5.603, 0.935, 22.869], [2.259, 2.536, 17.467], [2.469, 8.108, 16.898], [9.111, 9.975, 19.798], [10.852, 7.935, 22.872], [5.019, 10.362, 18.271], [5.604, 7.934, 22.873], [0.31, 9.129, 13.161], [10.853, 4.435, 22.871], [7.938, 8.012, 20.508], [2.837, 2.685, 24.628], [3.977, 9.598, 19.893], [9.383, 4.433, 24.264], [6.72, 2.684, 23.165], [8.085, 4.305, 20.478], [10.53, 6.184, 24.686], [5.625, 5.966, 18.724], [0.967, 9.57, 17.257], [5.603, 4.433, 22.872], [2.879, 0.932, 22.673], [7.629, 2.902, 16.992], [1.468, 6.185, 23.16], [2.837, 9.688, 24.633], [4.131, 4.432, 24.261], [8.088, 2.687, 24.642], [8.131, 4.43, 22.68], [7.24, 4.806, 18.744], [2.967, 4.639, 20.581], [10.903, 6.207, 18.905], [8.131, 0.94, 22.68], [1.873, 2.738, 20.888], [8.13, 7.934, 22.679], [5.278, 9.684, 24.684], [4.131, 0.933, 24.258], [3.57, 10.033, 16.84], [6.717, 6.183, 23.162], [6.617, 7.644, 19.134], [4.132, 7.933, 24.262], [8.088, 9.688, 24.633], [6.927, 9.705, 21.09], [2.881, 4.436, 22.674], [3.966, 1.524, 19.198], [9.382, 7.934, 24.263], [10.531, 2.683, 24.684], [10.852, 0.934, 22.868], [9.969, 4.786, 20.055], [1.339, 6.463, 16.888], [5.278, 2.682, 24.687], [4.486, 4.009, 19.398], [2.285, 1.228, 15.139], [2.565, 0.83, 20.423], [8.088, 6.185, 24.635], [1.567, 9.566, 21.006], [1.759, 6.254, 21.038], [2.88, 7.934, 22.678], [1.468, 9.684, 23.159], [9.383, 0.934, 24.263], [8.628, 4.311, 12.588], [10.623, 5.344, 15.642], [0.846, 0.736, 13.544], [10.824, 6.83, 14.553], [5.275, 1.731, 17.093], [10.197, 4.722, 17.593], [1.854, 4.648, 18.977], [5.017, 8.251, 15.085], [7.068, 4.457, 16.218], [1.288, 4.011, 15.354], [2.323, 2.97, 14.721], [1.139, 0.743, 19.022], [10.046, 1.101, 12.276], [2.196, 8.681, 15.001], [6.328, 3.636, 14.699], [6.538, 6.511, 16.642], [0.879, 8.214, 14.346], [6.79, 1.811, 17.56], [2.498, 10.506, 12.886], [4.075, 3.02, 17.763], [8.654, 5.096, 15.534], [9.866, 7.899, 17.976], [9.965, 7.588, 20.298], [3.143, 9.3, 12.03], [4.34, 7.394, 17.488], [10.051, 4.405, 13.274], [10.617, 9.152, 19.097], [1.158, 0.924, 16.765], [4.972, 2.979, 12.525], [9.209, 2.413, 19.898], [10.268, 1.98, 17.227], [1.859, 7.879, 18.967], [4.662, 7.731, 13.666]]}, "run_times": ["melt and quench of 2 cells with the learned potential PET-MAD, 64 runs (177 atoms): 2,100 to 5,420 s each on 4 vCPUs (AMD EPYC, Intel Xeon).", "r²SCAN relaxation, 127 runs (177 atoms): 115 to 738 s each on 16 vCPUs (AMD EPYC, Intel Xeon).", "HSE06 single point, 4 runs (177 atoms): 435 to 541 s each on 16 vCPUs (AMD EPYC)."]}